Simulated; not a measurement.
{"formula": "TaNi5Cu2", "space_group": "I4/mmm", "property": "relaxed structure and formation energy", "method": {"name": "r²SCAN", "program": "dft", "known_error": "On alloys and other crystals with few anions or none in our tests, it missed measured formation enthalpies by 0.05 eV per atom and volumes by 1.5% on average."}, "notes": ["A learned potential took the relaxation's first steps, and DFT finished it. No distortion of lower symmetry was looked for, except any that an order of spins or orbitals brings, so the crystal may be unstable against one.", "The values with spin–orbit coupling rest on a further run, with no atom moved. All the others leave it out.", "The hull is built from a list of measured and predicted phases of these elements, in the same method. Most of those were relaxed by a learned potential and then loosely by DFT, which in a few left the potential's cell as it was.", "In our tests the cohesive energies of 22 transition metals missed by 0.4 eV per atom on average, and a compound carries its elements' errors in proportion.", "The states at the Fermi level are averaged over about 0.1 eV.", "A label such as Ni1 counts that element's sites, in the structure's order.", "The formation energy is relative to bcc Ta, ferromagnetic fcc Ni and fcc Cu.", "Our list of phases has no other structure of this formula, so none was compared."], "structure": {"cell": {"a": 3.631, "c": 13.91}, "sites": [["Ta", "2a", 0, 0, 0], ["Ni", "2b", 0, 0, 0.5], ["Ni", "8g", 0, 0.5, 0.1272], ["Cu", "4e", 0, 0, 0.2521]], "relaxed_in": "r²SCAN", "before_relaxation": {"source": "a calculated one from the Alexandria database", "space_group": "I4/mmm", "cell": {"a": 3.664, "c": 14.172}, "sites": [["Ta", "2a", 0, 0, 0], ["Ni", "2b", 0, 0, 0.5], ["Ni", "8g", 0, 0.5, 0.1266], ["Cu", "4e", 0, 0, 0.2522]]}}, "values": {"formation_energy_eV_per_atom": -0.149, "energy_above_hull_meV_per_atom": 22, "cohesive_energy_eV_per_atom": 5.02, "band_gap_eV": 0.0, "states_at_fermi_level_per_eV_per_atom": 0.49, "unenhanced_sommerfeld_coefficient_mJ_per_K2_per_mol_of_atoms": 1.16, "density_g_per_cm3": 10.89, "volume_Å3_per_atom": 11.46, "magnetic_order": "none", "formation_energy_with_spin_orbit_eV_per_atom": -0.152, "band_gap_with_spin_orbit_eV": 0.0, "states_at_fermi_level_with_spin_orbit_per_eV_per_atom": 0.49, "dimensions_of_bonding": 3, "is_polar": false, "nearest_neighbours_Å": {"Ni–Cu": 2.47, "Ni–Ni": 2.54, "Ta–Ni": 2.54}, "neighbours": {"Ta": "12 Ni (8 at 2.54 and 4 at 2.57 Å) [cuboctahedron]", "Ni1": "8 Ni at 2.54 Å and 4 Ta at 2.57 Å [cuboctahedron]", "Ni2": "4 Cu (2 at 2.47 and 2 at 2.51 Å), 2 Ta at 2.54 Å and 6 Ni (2 at 2.54 and 4 at 2.57 Å) [cuboctahedron]", "Cu": "8 Ni (4 at 2.47 and 4 at 2.51 Å) and 4 Cu at 2.57 Å [cuboctahedron]"}, "shortest_distances_of_other_pairs_Å": {"Ta–Cu": 3.51, "Ta–Ta": 3.63}, "lowest_mixture_of_other_formulas": [{"formula": "TaNi3", "space_group": "I4/mmm", "share_of_atoms": 0.5, "formation_energy_eV_per_atom": -0.341, "structure_is_from": "the Materials Project"}, {"formula": "Cu", "share_of_atoms": 0.25}, {"formula": "Ni", "share_of_atoms": 0.25}], "energy_above_that_mixture_meV_per_atom": 22}, "notes_on_the_results": {"notes": ["The relaxed crystal is itself among the listed phases, one from Alexandria.", "No lower state came from starting with parallel spins."]}, "run_times": {"relaxation_and_ground_state": ["The learned potential PET-OMat, first guess at the structure, which DFT may not use (8 atoms): 6 s on 4 vCPUs (AMD EPYC).", "r²SCAN single point, 5 runs (8 atoms): from 14 s (400 k-points, light settings) to 77 s (400 k-points, spin-polarised, light settings) on 4 vCPUs, summing to 3.3 min.", "r²SCAN relaxation (8 atoms, 400 k-points, 8 steps): 2.5 min on 4 vCPUs (Intel Xeon).", "r²SCAN single point with band energies (8 atoms, 512 k-points, bands at 223 k-points): 48 s on 4 vCPUs (Intel Xeon).", "r²SCAN single point with density of states (8 atoms, 243 k-points, 1,944-point k-mesh for the density of states): 27 s on 4 vCPUs (Intel Xeon).", "r²SCAN+SOC single point with density of states (8 atoms, 243 k-points, 1,944-point k-mesh for the density of states): 93 s on 16 vCPUs (Intel Xeon).", "Together these used 54 vCPU-minutes."]}}